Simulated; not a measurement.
{"formula": "Y6NiIr5", "space_group": "Cmmm", "property": "relaxed structure and formation energy", "method": {"name": "r²SCAN", "program": "our DFT code", "known_error": "On alloys and other crystals with few anions or none in our tests, it missed measured formation enthalpies by 0.05 eV per atom and volumes by 1.5% on average. Its competing phases and elements may have used any of our builds. Put on one zero, their energies agreed within 0.13 meV per atom in nine of ten, but about one magnetic run in fifty ended in another state."}, "notes": ["A learned potential took the relaxation's first steps, and DFT finished it. No distortion of lower symmetry was looked for, except any that an order of spins or orbitals brings, so the crystal may be unstable against one.", "The values with spin–orbit coupling rest on a further run, with no atom moved and the spins started along c. All the others leave it out. In our tests on six compounds, our DFT code and VASP differed by 0.01 eV per atom on average in the coupling's effect on the formation energy.", "The hull is built from a list of measured and predicted phases of these elements, in the same method. Most of those were relaxed by a learned potential and then loosely by DFT, which in a few left the potential's cell as it was.", "In our tests the cohesive energies of 22 transition metals missed by 0.4 eV per atom on average, and a compound carries its elements' errors in proportion.", "The states at the Fermi level are averaged over about 0.1 eV.", "A label such as Y1 counts that element's sites, in the structure's order.", "The formation energy is relative to hcp Y (ferromagnetic in r²SCAN, unlike the real metal; the moments lower that metal by about 40 meV per Y atom), ferromagnetic fcc Ni and fcc Ir.", "Our list of phases has no other structure of this formula, so none was compared.", "The magnetic orders were compared without spin–orbit coupling, which is strong on Ir, and can change which is lowest."], "caution": "Some of these results are doubtful; see the notes after them.", "structure": {"cell": {"a": 4.822, "b": 14.479, "c": 6.825}, "sites": [["Y", "4k", 0, 0, 0.2494], ["Y", "8n", 0, 0.3334, 0.2492], ["Ni", "2b", 0.5, 0, 0], ["Ir", "2c", 0.5, 0, 0.5], ["Ir", "4i", 0, 0.1652, 0], ["Ir", "4j", 0, 0.1671, 0.5]], "relaxed_in": "r²SCAN", "before_relaxation": {"source": "a calculated one from the Alexandria database", "space_group": "Cmmm", "cell": {"a": 4.782, "b": 14.356, "c": 7.072}, "sites": [["Y", "4k", 0, 0, 0.25], ["Y", "8n", 0, 0.3328, 0.2494], ["Ni", "2b", 0.5, 0, 0], ["Ir", "2c", 0.5, 0, 0.5], ["Ir", "4i", 0, 0.1646, 0], ["Ir", "4j", 0, 0.1673, 0.5]]}}, "values": {"formation_energy_eV_per_atom": -0.785, "energy_above_hull_meV_per_atom": 30, "cohesive_energy_eV_per_atom": 6.2, "band_gap_eV": 0.0, "states_at_fermi_level_per_eV_per_atom": 0.37, "unenhanced_sommerfeld_coefficient_mJ_per_K2_per_mol_of_atoms": 0.88, "density_g_per_cm3": 10.83, "volume_Å3_per_atom": 19.85, "magnetic_order": "ferromagnetic", "kind_of_order_is_decided_in_this_method": false, "net_moment_μB_per_formula_unit": 0.77, "formation_energy_with_spin_orbit_eV_per_atom": -0.761, "band_gap_with_spin_orbit_eV": 0.0, "states_at_fermi_level_with_spin_orbit_per_eV_per_atom": 0.42, "dimensions_of_bonding": 3, "is_polar": false, "nearest_neighbours_Å": {"Y–Ir": 2.94, "Y–Ni": 2.95}, "neighbours": {"Y1": "6 Ir (2 at 2.94 and 4 at 2.96 Å), 2 Ni at 2.95 Å and 6 Y (1 at 3.40, 4 at 3.41 and 1 at 3.42 Å)", "Y2": "7 Ir (3 at 2.95, 3 at 2.96 and 1 at 2.97 Å), 1 Ni at 2.95 Å and 6 Y (1 at 3.40, 4 at 3.41 and 1 at 3.42 Å)", "Ni": "8 Y at 2.95 Å and 6 Ir (4 at 3.40 and 2 at 3.41 Å)", "Ir1": "8 Y at 2.96 Å, 2 Ni at 3.41 Å and 4 Ir at 3.42 Å", "Ir2": "8 Y (2 at 2.94, 4 at 2.95 and 2 at 2.97 Å), 2 Ni at 3.40 Å and 4 Ir (2 at 3.41 and 2 at 3.44 Å)", "Ir3": "8 Y (2 at 2.95 and 6 at 2.96 Å) and 6 Ir (2 at 3.40, 2 at 3.41 and 2 at 3.42 Å)"}, "lowest_mixture_of_other_formulas": [{"formula": "Y4Ir3", "space_group": "R-3m", "share_of_atoms": 0.7, "formation_energy_eV_per_atom": -0.859, "structure_is_from": "Alexandria"}, {"formula": "YNiIr", "space_group": "Imma", "share_of_atoms": 0.2, "formation_energy_eV_per_atom": -0.673, "structure_is_from": "Alexandria"}, {"formula": "Y2NiIr3", "space_group": "R-3m", "share_of_atoms": 0.1, "formation_energy_eV_per_atom": -0.785, "structure_is_from": "Alexandria"}], "energy_above_that_mixture_meV_per_atom": 30}, "notes_on_the_results": {"notes": ["The relaxed crystal is itself among the listed phases, one from Alexandria.", "The magnetic order is undecided, since the lowest states are too close to rank with confidence. DFT often gives a metal weak moments that the real one lacks, so this one's may not be real."]}, "run_times": {"relaxation_and_ground_state": ["The learned potential PET-OMat, first guess at the structure, which DFT may not use (12 atoms): 8 s on 4 vCPUs (AMD EPYC).", "Our DFT code, r²SCAN single point, 6 runs (12 atoms): from 12 s (144 k-points, light settings) to 2.1 min (144 k-points, spin-polarised, light settings) on 4 vCPUs, summing to 3.9 min.", "Our DFT code, r²SCAN single point, 12 runs (spin-polarised): from 12 s (12 atoms, 192 k-points, light settings) to 96 s (24 atoms, 192 k-points) on 16 vCPUs (AMD EPYC), summing to 8.3 min.", "Our DFT code, r²SCAN relaxation, 4 runs (spin-polarised): from 18 s (12 atoms, 160 k-points, 4 steps) to 84 s (24 atoms, 80 k-points, 6 steps) on 16 vCPUs (AMD EPYC), summing to 2.7 min.", "Our DFT code, r²SCAN single point, 2 runs (24 atoms, 72 k-points, spin-polarised, light settings): 37 to 43 s each on 16 vCPUs (AMD EPYC).", "Our DFT code, r²SCAN single point with band energies (12 atoms, 384 k-points, bands at 190 k-points, spin-polarised): 37 s on 16 vCPUs (AMD EPYC).", "Our DFT code, r²SCAN single point with density of states (12 atoms, 72 k-points, 576-point k-mesh for the density of states, spin-polarised): 18 s on 16 vCPUs (AMD EPYC).", "Our DFT code, r²SCAN+SOC single point with density of states (12 atoms, 72 k-points, 576-point k-mesh for the density of states): 45 s on 16 vCPUs (AMD EPYC).", "Together these used 4.0 vCPU-hours."]}}